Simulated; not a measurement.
{"material": "LaAl₀.₇₅Sc₀.₂₅O₃/NaTaO₃ on SrTiO₃(001)", "family": "junctions of perovskite oxides", "design": {"substrate": "SrTiO3", "face": "001", "first": "LaAl0.75Sc0.25O3", "second": "NaTaO3"}, "junction": "LaAl₀.₇₅Sc₀.₂₅O₃/NaTaO₃ on SrTiO₃(001)", "structure": "perovskite", "substrate": "SrTiO₃", "face": "(001)", "method": {"program": "dft", "version": "0.2.0 for most permittivities and relaxations of superlattices", "settings": "PAW at 520 eV. Each layer is relaxed in r²SCAN as a strained bulk crystal. Its band edges are those of a dielectric-dependent hybrid, which is PBE0 with its share of exact exchange set once to the inverse of the layer's electronic permittivity in r²SCAN. r²SCAN adds the shifts from a finer k-mesh and from spin–orbit coupling. The potentials at the atoms of an r²SCAN superlattice line up the two layers, whose middles are held while the interfaces relax, and the barriers are the mean of its two interfaces'."}, "check_against_measurements": {"summary": "The barrier for holes was compared with five measured junctions (Schafranek et al., 2011; Treske et al., 2015; Baniecki et al., 2017; Kim et al., 2019; Hoffmann et al., 2026), which are too few for a verdict. Two of the five are photoemission values that their authors think 0.3 and 0.4 eV too small, and two more junctions were left out since laboratories disagree. Its mean error was 0.58 eV in a value, more than the measured values' mean size of 0.34 eV, and 0.43 eV in a change between two junctions, which beats predicting no change (0.73 eV) only through one of the five. Two barriers calculated as 1.1 eV were measured as 0.16 and 0.30 eV, and one calculated as −0.54 eV as 0.15 eV. HSE06, which hadn't been chosen beforehand, did better on the same five, with 0.37 eV in a value and 0.16 eV in a change. The barrier for electrons did worse than predicting no change, with a mean error of 1.2 eV on six junctions, whose values were derived from valence offsets and gaps, or from tunnelling fits that their authors call underestimates (Kim et al., 2017 and 2019; Cho et al., 2021). Alloys and the gaps are unchecked.", "properties": {"barrier for holes": {"bar": "missed, with too few cases, an error in a change of 0.43 eV, against a bar of 0.35 and 0.73 for predicting no change, and an error in a value of 0.58 eV, against a bar of 0.17", "least_change_taken_as_resolved": "0.75 eV"}}, "failed": {"barrier for electrons": "an error in a change of 0.83 eV, against a bar of 0.13 and 0.27 for predicting no change"}}, "warnings": "An alloy is one small ordered cell, the interfaces are undoped, and the atoms don't vibrate. Whether a layer could be grown, or would relax its strain, separate or take another structure, is untested. Each bulk layer keeps a centre of inversion, so a ferroelectric is calculated unpolarised. The superlattice's free planes can polarise. In five junctions with a titanate, barring their moves in the plane changed the r²SCAN line-up by up to 0.05 eV. Relaxed in the DFT code's r²SCAN, eleven alloys' lattice constants lay from 0.1% below to 0.8% above the interpolated ones, so an alloy's strains can be out by that much. Two B cations in equal amounts are in rock-salt order, whose gap may be far from a random alloy's. The layers share an AO plane at one interface and a BO₂ plane at the other, and the barriers are the mean of the two. Those planes leave no charge even where the cations' valences differ, so any electron gas is left out.", "definitions": "The barrier for electrons is the second layer's conduction edge less the first's, and that for holes is the first's valence edge less the second's. Of the four methods, the last is the result, and the only one that the check against measurements speaks of. The substrate only sets the lattice in the plane. Strain is positive under tension, against a lattice that in an alloy is interpolated linearly between calculated ones.", "barriers_from_the_first_layer_into_the_second_eV": {"r²SCAN": {"electrons": -1.798, "holes": 0.381}, "HSE06": {"electrons": -1.79, "holes": 0.333}, "dielectric-dependent hybrid": {"electrons": -1.821, "holes": 0.262}, "that hybrid with spin–orbit coupling": {"electrons": -1.932, "holes": 0.27}}, "calculated_alignment": "staggered (type II)", "layers": [{"material": "LaAl₀.₇₅Sc₀.₂₅O₃", "is_an_ordered_model_of_an_alloy": true, "strains_along_the_cell_vectors_in_the_plane_percent": [1.26, 1.26], "principal_strains_in_the_plane_percent": [1.26, 1.26], "strain_along_the_growth_percent": -0.69, "mean_bonds_A": {"Al–O": 1.93, "Sc–O": 2.064}, "mean_B_O_B_angles_degrees": {"in the plane": 162.9, "across the plane": 162.8}, "electronic_permittivity_r2scan": 4.47, "share_of_exact_exchange": 0.223, "orbitals_of_the_edges_r2scan": {"valence": {"O 2p": 0.933, "La 5p": 0.009, "La 5d": 0.043, "La 4f": 0.01}, "conduction": {"O 2s": 0.04, "O 2p": 0.048, "La 5d": 0.674, "La 4f": 0.231}}, "gap_eV": {"r²SCAN": 4.583, "HSE06": 5.605, "dielectric-dependent hybrid": 6.112, "that hybrid with spin–orbit coupling": 6.115}, "structure_before_relaxing_A": {"symbols": ["O", "O", "O", "O", "O", "O", "O", "O", "O", "O", "O", "O", "Al", "Al", "Al", "Sc", "La", "La", "La", "La"], "cell": [[5.524, 0.0, 0.0], [0.0, 5.524, 0.0], [0.0, 0.0, 7.657034]], "positions": [[1.2429, 1.5191, -0.191414], [4.0049, 1.2429, 0.191414], [1.5191, 4.2811, -0.191414], [4.2811, 4.0049, 0.191414], [0.276217, 0.0, 1.914259], [2.485783, 2.762, 1.914259], [1.2429, 1.5191, 4.019931], [4.0049, 1.2429, 3.637103], [1.5191, 4.2811, 4.019931], [4.2811, 4.0049, 3.637103], [-0.276217, 0.0, 5.742776], [3.038217, 2.762, 5.742776], [0.0, 0.0, 0.0], [2.762, 2.762, 0.0], [0.0, 0.0, 3.828517], [2.762, 2.762, 3.828517], [2.762, 0.0, 1.914259], [0.0, 2.762, 1.914259], [2.762, 0.0, 5.742776], [0.0, 2.762, 5.742776]]}, "structure_after_relaxing_A": {"symbols": ["O", "O", "O", "O", "O", "O", "O", "O", "O", "O", "O", "O", "Al", "Al", "Al", "Sc", "La", "La", "La", "La"], "cell": [[5.524, 0.0, 0.0], [0.0, 5.524, 0.0], [0.006828, 0.05521, 7.661596]], "positions": [[1.436899, 1.37551, 7.432902], [4.204449, 1.430508, 0.164171], [1.326379, 4.148702, 7.497425], [4.093929, 4.2037, 0.228694], [0.289424, 0.081759, 1.887525], [2.48357, 2.732942, 1.811436], [1.093432, 1.576587, 4.044787], [3.983291, 1.118242, 3.65869], [1.547537, 4.460969, 4.002906], [4.437396, 4.002623, 3.616809], [5.241404, -0.026548, 5.774071], [3.047258, 2.846269, 5.85016], [0.0, -0.0, 0.0], [2.762, 2.762, -0.0], [0.003414, 0.027605, 3.830798], [2.765414, 2.789605, 3.830798], [2.757638, -0.008678, 1.867897], [0.008068, 2.724718, 1.86314], [2.77319, 0.063889, 5.793699], [-0.00124, 2.854493, 5.798457]]}}, {"material": "NaTaO₃", "is_an_ordered_model_of_an_alloy": false, "strains_along_the_cell_vectors_in_the_plane_percent": [0.62, 0.62], "principal_strains_in_the_plane_percent": [0.62, 0.62], "strain_along_the_growth_percent": -0.06, "mean_bonds_A": {"Ta–O": 1.984}, "mean_B_O_B_angles_degrees": {"in the plane": 158.7, "across the plane": 157.6}, "electronic_permittivity_r2scan": 4.75, "share_of_exact_exchange": 0.211, "orbitals_of_the_edges_r2scan": {"valence": {"O 2p": 0.993}, "conduction": {"O 2p": 0.014, "Ta 5d": 0.986}}, "gap_eV": {"r²SCAN": 3.165, "HSE06": 4.148, "dielectric-dependent hybrid": 4.553, "that hybrid with spin–orbit coupling": 4.452}, "structure_before_relaxing_A": {"symbols": ["O", "O", "O", "O", "O", "O", "O", "O", "O", "O", "O", "O", "Ta", "Ta", "Ta", "Ta", "Na", "Na", "Na", "Na"], "cell": [[5.524, 0.0, 0.0], [0.0, 5.524, 0.0], [0.0, 0.0, 7.736289]], "positions": [[1.2429, 1.5191, -0.193383], [4.0049, 1.2429, 0.193383], [1.5191, 4.2811, -0.193383], [4.2811, 4.0049, 0.193383], [0.276234, 0.0, 1.934072], [2.485766, 2.762, 1.934072], [1.2429, 1.5191, 4.061527], [4.0049, 1.2429, 3.674761], [1.5191, 4.2811, 4.061527], [4.2811, 4.0049, 3.674761], [-0.276234, 0.0, 5.802216], [3.038234, 2.762, 5.802216], [0.0, 0.0, 0.0], [2.762, 2.762, 0.0], [0.0, 0.0, 3.868144], [2.762, 2.762, 3.868144], [2.762, 0.0, 1.934072], [0.0, 2.762, 1.934072], [2.762, 0.0, 5.802216], [0.0, 2.762, 5.802216]]}, "structure_after_relaxing_A": {"symbols": ["O", "O", "O", "O", "O", "O", "O", "O", "O", "O", "O", "O", "Ta", "Ta", "Ta", "Ta", "Na", "Na", "Na", "Na"], "cell": [[5.524, 0.0, 0.0], [0.0, 5.524, 0.0], [0.0, 0.0, 7.760217]], "positions": [[1.204579, 1.555827, 7.489258], [3.966579, 1.206173, 0.270959], [1.557421, 4.317827, 7.489258], [4.319421, 3.968173, 0.270959], [0.378922, 0.065236, 1.940054], [2.383078, 2.827236, 1.940054], [1.204579, 1.555827, 4.151068], [3.966579, 1.206173, 3.609149], [1.557421, 4.317827, 4.151068], [4.319421, 3.968173, 3.609149], [5.145078, -0.065236, 5.820163], [3.140922, 2.696764, 5.820163], [0.0, 0.0, 0.0], [2.762, 2.762, 0.0], [0.0, 0.0, 3.880108], [2.762, 2.762, 3.880108], [2.784828, -0.115817, 1.940054], [-0.022828, 2.646183, 1.940054], [2.739172, 0.115817, 5.820163], [0.022828, 2.877817, 5.820163]]}}], "superlattice": {"thicknesses_A": {"LaAl₀.₇₅Sc₀.₂₅O₃": 21.1, "NaTaO₃": 25.2}, "atoms_held": [1, 3, 6, 8, 11, 14, 17, 20, 23, 26, 29, 31, 34, 36, 39, 42, 45, 48, 51, 53, 56, 59, 63, 66, 70, 73, 76, 79, 82, 85, 89, 92, 95, 98, 102, 105, 108, 111, 115, 118], "structure_before_relaxing_A": {"symbols": ["O", "O", "O", "O", "O", "O", "O", "O", "O", "O", "O", "O", "O", "O", "O", "O", "O", "O", "O", "O", "O", "O", "O", "O", "O", "O", "O", "O", "O", "O", "O", "O", "O", "Al", "Al", "Al", "Al", "Al", "Al", "Al", "Al", "Sc", "Sc", "Sc", "La", "La", "La", "La", "La", "La", "La", "La", "La", "La", "La", "O", "O", "O", "O", "O", "O", "O", "O", "O", "O", "O", "O", "O", "O", "O", "O", "O", "O", "O", "O", "O", "O", "O", "O", "O", "O", "O", "O", "O", "O", "O", "O", "O", "O", "O", "O", "O", "O", "O", "Ta", "Ta", "Ta", "Ta", "Ta", "Ta", "Ta", "Ta", "Ta", "Ta", "Ta", "Ta", "Ta", "Na", "Na", "Na", "Na", "Na", "Na", "Na", "Na", "Na", "Na", "Na", "Na", "Na"], "cell": [[5.524, 0.0, 0.0], [0.0, 5.524, 0.0], [0.018777, 0.151828, 46.290094]], "positions": [[1.448848, 1.472127, 46.0614], [1.436899, 1.37551, 7.432902], [1.443727, 1.43072, 15.094498], [4.211277, 1.485718, 7.825767], [4.218105, 1.540928, 15.487363], [1.338328, 4.245319, 46.125923], [1.326379, 4.148702, 7.497425], [1.333207, 4.203912, 15.159021], [4.100757, 4.25891, 7.89029], [4.107585, 4.31412, 15.551886], [0.289424, 0.081759, 1.887525], [0.296252, 0.136969, 9.549121], [0.30308, 0.192179, 17.210717], [2.48357, 2.732942, 1.811436], [2.490398, 2.788152, 9.473032], [2.497226, 2.843362, 17.134628], [1.093432, 1.576587, 4.044787], [1.10026, 1.631797, 11.706383], [1.107088, 1.687007, 19.367979], [3.983291, 1.118242, 3.65869], [3.990119, 1.173452, 11.320286], [3.996947, 1.228662, 18.981882], [1.547537, 4.460969, 4.002906], [1.554365, 4.516179, 11.664502], [1.561193, 4.571389, 19.326098], [4.437396, 4.002623, 3.616809], [4.444224, 4.057833, 11.278405], [4.451052, 4.113043, 18.940001], [5.241404, 5.497452, 5.774071], [5.248232, 5.552662, 13.435667], [3.047258, 2.846269, 5.85016], [3.054086, 2.901479, 13.511756], [3.060914, 2.956689, 21.173352], [0.0, -0.0, -0.0], [0.006828, 0.05521, 7.661596], [0.013656, 0.11042, 15.323192], [2.768828, 2.81721, 7.661596], [2.775656, 2.87242, 15.323192], [0.003414, 0.027605, 3.830798], [0.010242, 0.082815, 11.492394], [0.01707, 0.138025, 19.15399], [2.765414, 2.789605, 3.830798], [2.772242, 2.844815, 11.492394], [2.77907, 2.900025, 19.15399], [2.757638, 5.515322, 1.867897], [2.764466, 0.046532, 9.529493], [2.771294, 0.101742, 17.191089], [0.008068, 2.724718, 1.86314], [0.014896, 2.779928, 9.524736], [0.021724, 2.835138, 17.186332], [2.77319, 0.063889, 5.793699], [2.780018, 0.119099, 13.455295], [5.52276, 2.854493, 5.798457], [0.005588, 2.909703, 13.460053], [0.012416, 2.964913, 21.121649], [1.223356, 1.707654, 22.738484], [1.223356, 1.707654, 30.498701], [1.223356, 1.707654, 38.258918], [3.985356, 1.358, 23.280402], [3.985356, 1.358, 31.040619], [3.985356, 1.358, 38.800836], [3.966579, 1.206173, 0.270959], [1.576198, 4.469655, 22.738484], [1.576198, 4.469655, 30.498701], [1.576198, 4.469655, 38.258918], [4.338198, 4.12, 23.280402], [4.338198, 4.12, 31.040619], [4.338198, 4.12, 38.800836], [4.319421, 3.968173, 0.270959], [0.397699, 0.217064, 24.949497], [0.397699, 0.217064, 32.709714], [0.397699, 0.217064, 40.469931], [2.401855, 2.979064, 24.949497], [2.401855, 2.979063, 32.709714], [2.401855, 2.979063, 40.469931], [1.223356, 1.707654, 27.160511], [1.223356, 1.707654, 34.920728], [1.223356, 1.707654, 42.680945], [3.985356, 1.358, 26.618592], [3.985356, 1.358, 34.378809], [3.985356, 1.358, 42.139026], [1.576198, 4.469655, 27.160511], [1.576198, 4.469655, 34.920728], [1.576198, 4.469655, 42.680945], [4.338198, 4.12, 26.618592], [4.338198, 4.12, 34.378809], [4.338198, 4.12, 42.139026], [5.163855, 0.086591, 21.069389], [5.163855, 5.610592, 28.829606], [5.163855, 5.610592, 36.589823], [5.163855, 5.610592, 44.35004], [3.159699, 2.848591, 28.829606], [3.159699, 2.848592, 36.589823], [3.159699, 2.848591, 44.35004], [0.018777, 0.151828, 23.009443], [0.018777, 0.151828, 30.76966], [0.018777, 0.151828, 38.529877], [2.780777, 2.913827, 23.009443], [2.780777, 2.913827, 30.76966], [2.780777, 2.913828, 38.529877], [2.762, 2.762, 0.0], [0.018777, 0.151828, 26.889551], [0.018777, 0.151828, 34.649768], [0.018777, 0.151828, 42.409985], [2.780777, 2.913828, 26.889551], [2.780777, 2.913828, 34.649768], [2.780777, 2.913827, 42.409985], [2.803605, 5.560011, 24.949497], [2.803605, 5.560011, 32.709714], [2.803605, 5.560011, 40.469931], [5.519949, 2.79801, 24.949497], [5.519949, 2.79801, 32.709714], [5.519949, 2.79801, 40.469931], [2.757949, 0.267645, 21.069389], [2.757949, 0.267645, 28.829606], [2.757949, 0.267645, 36.589823], [2.757949, 0.267645, 44.35004], [0.041605, 3.029644, 28.829606], [0.041605, 3.029644, 36.589823], [0.041605, 3.029644, 44.35004]]}, "structure_after_relaxing_A": {"symbols": ["O", "O", "O", "O", "O", "O", "O", "O", "O", "O", "O", "O", "O", "O", "O", "O", "O", "O", "O", "O", "O", "O", "O", "O", "O", "O", "O", "O", "O", "O", "O", "O", "O", "Al", "Al", "Al", "Al", "Al", "Al", "Al", "Al", "Sc", "Sc", "Sc", "La", "La", "La", "La", "La", "La", "La", "La", "La", "La", "La", "O", "O", "O", "O", "O", "O", "O", "O", "O", "O", "O", "O", "O", "O", "O", "O", "O", "O", "O", "O", "O", "O", "O", "O", "O", "O", "O", "O", "O", "O", "O", "O", "O", "O", "O", "O", "O", "O", "O", "Ta", "Ta", "Ta", "Ta", "Ta", "Ta", "Ta", "Ta", "Ta", "Ta", "Ta", "Ta", "Ta", "Na", "Na", "Na", "Na", "Na", "Na", "Na", "Na", "Na", "Na", "Na", "Na", "Na"], "cell": [[5.524, 0.0, 0.0], [0.0, 5.524, 0.0], [0.018777, 0.151828, 46.290094]], "positions": [[1.400095, 1.494498, 46.088421], [1.436899, 1.37551, 7.432902], [1.426722, 1.448099, 15.07783], [4.211277, 1.485718, 7.825767], [4.200961, 1.524771, 15.493883], [1.371615, 4.291886, 46.111144], [1.326379, 4.148702, 7.497425], [1.347011, 4.21473, 15.110723], [4.100757, 4.25891, 7.89029], [4.11512, 4.304656, 15.544204], [0.317775, 0.058941, 1.883349], [0.296252, 0.136969, 9.549121], [0.345759, 0.13797, 17.169918], [2.448359, 2.763926, 1.854955], [2.490398, 2.788152, 9.473032], [2.46747, 2.867282, 17.114567], [1.103652, 1.557994, 4.059825], [1.10026, 1.631797, 11.706383], [1.179792, 1.594079, 19.315837], [3.996928, 1.130363, 3.637572], [3.990119, 1.173452, 11.320286], [4.14502, 1.383967, 18.832211], [1.532403, 4.44199, 4.039079], [1.554365, 4.516179, 11.664502], [1.38453, 4.409917, 19.348669], [4.419592, 4.007781, 3.619782], [4.444224, 4.057833, 11.278405], [4.331666, 4.220456, 18.883849], [5.229227, 5.500452, 5.776298], [5.248232, 5.552662, 13.435667], [3.053443, 2.839966, 5.861189], [3.054086, 2.901479, 13.511756], [3.13322, 2.787828, 21.17752], [-0.015508, -0.009723, -0.06568], [0.006828, 0.05521, 7.661596], [0.023611, 0.108468, 15.30855], [2.768828, 2.81721, 7.661596], [2.765475, 2.878482, 15.314094], [0.002939, 0.017622, 3.833834], [0.010242, 0.082815, 11.492394], [0.010703, 0.147465, 19.067317], [2.761136, 2.783462, 3.86689], [2.772242, 2.844815, 11.492394], [2.767664, 2.892134, 19.121413], [2.743903, 5.488705, 1.877094], [2.764466, 0.046532, 9.529493], [2.791073, 0.112753, 17.205636], [-0.013958, 2.69528, 1.883272], [0.014896, 2.779928, 9.524736], [0.010002, 2.858297, 17.154561], [2.773104, 0.059429, 5.80781], [2.780018, 0.119099, 13.455295], [5.525465, 2.851036, 5.810423], [0.005588, 2.909703, 13.460053], [0.034643, 2.999299, 20.858768], [1.135566, 1.743611, 22.792176], [1.223356, 1.707654, 30.498701], [1.221303, 1.713671, 38.24667], [3.924192, 1.302584, 23.373907], [3.985356, 1.358, 31.040619], [3.978001, 1.370412, 38.800511], [4.154466, 1.36371, 0.271239], [1.52363, 4.425063, 22.701199], [1.576198, 4.469655, 30.498701], [1.575267, 4.47526, 38.250394], [4.356106, 4.047851, 23.275536], [4.338198, 4.12, 31.040619], [4.326507, 4.123614, 38.802436], [4.148799, 4.147912, 0.288621], [0.409608, 0.185879, 24.966343], [0.397699, 0.217064, 32.709714], [0.387206, 0.229759, 40.47261], [2.367871, 3.02444, 24.988672], [2.401855, 2.979063, 32.709714], [2.365653, 2.984756, 40.443363], [1.225926, 1.703408, 27.169493], [1.223356, 1.707654, 34.920728], [1.231239, 1.70997, 42.676642], [3.990205, 1.365507, 26.616101], [3.985356, 1.358, 34.378809], [3.978367, 1.373329, 42.133489], [1.576179, 4.467552, 27.201899], [1.576198, 4.469655, 34.920728], [1.559616, 4.459018, 42.667709], [4.331045, 4.120678, 26.628562], [4.338198, 4.12, 34.378809], [4.314397, 4.138429, 42.120669], [5.164177, 0.134663, 21.11023], [5.153972, 5.613198, 28.832505], [5.163855, 5.610592, 36.589823], [5.201195, 5.632976, 44.378974], [3.176053, 2.83962, 28.83781], [3.159699, 2.848592, 36.589823], [3.188653, 2.894003, 44.288556], [-0.009652, 0.133003, 23.00228], [0.018777, 0.151828, 30.76966], [0.015026, 0.154369, 38.569206], [2.781203, 2.872334, 23.077891], [2.780777, 2.913827, 30.76966], [2.771167, 2.918043, 38.495295], [2.727619, 2.752627, -0.171014], [0.019594, 0.134971, 26.8943], [0.018777, 0.151828, 34.649768], [-0.011184, 0.148449, 42.495949], [2.777491, 2.90177, 26.923429], [2.780777, 2.913828, 34.649768], [2.750922, 2.914671, 42.319826], [2.7868, 5.524984, 25.038076], [2.803605, 5.560011, 32.709714], [2.791523, 5.574632, 40.459374], [5.519839, 2.771662, 25.01387], [5.519949, 2.79801, 32.709714], [5.496144, 2.787831, 40.462116], [2.738771, 0.212405, 20.844517], [2.759806, 0.264765, 28.857377], [2.757949, 0.267645, 36.589823], [2.742513, 0.214061, 44.3121], [0.042646, 3.028302, 28.84963], [0.041605, 3.029644, 36.589823], [0.028319, 3.010388, 44.315122]]}}, "run_times": ["r²SCAN relaxation of a strained layer in the DFT code, 4 runs (20 atoms): 19 to 68 s each on 16 vCPUs (AMD EPYC, Intel Xeon).", "r²SCAN bands and permittivity of a strained layer in the DFT code, 2 runs (20 atoms): 45 to 205 s each on 16 vCPUs (AMD EPYC, Intel Xeon).", "r²SCAN, HSE06, dielectric-dependent hybrid and spin–orbit levels of a strained layer in the DFT code, 2 runs (20 atoms): 133 to 240 s each on 16 vCPUs (AMD EPYC, Intel Xeon).", "r²SCAN relaxation of the superlattice (120 atoms): 302 s on 16 vCPUs (Intel Xeon)."]}